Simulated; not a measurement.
{"material": "amorphous Sr₁O₀.₇₃N₀.₁₈ on GaN", "family": "amorphous insulators on GaN and silicon carbide", "design": {"channel": "GaN", "host": "Sr", "guest": null, "share": 0.5, "nitrogen": 0.2}, "method": "Our DFT code. PAW at 500 eV. The learned potential PET-MAD quenches ten periodic stacks of the insulator and the channel, and six cells of the glass alone, and r²SCAN then relaxes them, the stacks for up to about eight steps. The stacks line up the two sides' potentials. The glass's edges are medians over its cells, from PBE0 with 1/ε∞ of exact exchange, in a snapshot of PET-MAD's zero-point and 300 K vibrations, and the channel's from HSE06 with spin–orbit coupling. By our own rule, each edge of the glass lies beyond a tail of a few levels. VASP's r²SCAN gives ε∞, the channel's lattice and its spin–orbit shift.", "check_against_measurements": {"summary": "Barriers for holes were compared with 18 photoemission values from three groups, mostly of simple oxides on GaN. A change of insulator within one group's values was 0.63 eV off, against 1.03 eV for predicting no change, but among the metal oxides alone it was hardly better than predicting no change. Barriers for electrons failed the same check (1.6 eV off, no better than no change), and oxynitrides, the interface's own dipole and the other properties are unchecked.", "properties": {"barrier for holes": {"bar": "missed, with an error in a change of 0.63 eV, where 0.5 was allowed and predicting no change gives 1.03", "least_change_taken_as_resolved": "0.65 eV"}}, "failed": {"barrier for electrons": "an error in a change of 1.63 eV, against a bar of 0.50 and 1.60 for predicting no change"}}, "known_limit": "Against 12 measured cases on GaN and SiC, ten of this method's conduction edges were within about 0.8 eV, as often high as low. MgO's was about 3 eV too low, and that of an oxide of Al and Ti 1.5 eV too high. So a change in the barrier for electrons between insulators was no better than predicting none.", "no_result": "Only 0 of the 6 cells of the glass could be calculated.", "run_times": ["r²SCAN and HSE06 on the channel's crystal in our DFT code (4 atoms): 11 s on 16 vCPUs (Intel Xeon).", "melt, quench and vibrations of the glass with PET-MAD, 6 runs (103 atoms): 785 to 1,184 s each on 4 vCPUs (Intel Xeon).", "melt and quench of the insulator on the channel with PET-MAD, 10 runs (285 atoms): 852 to 1,606 s each on 16 vCPUs (AMD EPYC, Intel Xeon)."]}